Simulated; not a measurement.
{"formula": "FrLiPbS2", "space_group": "C2/m", "property": "spin–orbit splittings at the band edges", "method": {"name": "r²SCAN with spin–orbit coupling", "program": "dft", "known_error": "In our tests on 11 semiconductors with no atom heavier than tellurium, r²SCAN's split-off energies were typically 5% under the measured ones (in Carrier and Wei, arXiv:cond-mat/0403409), while its gaps are usually too narrow, and its spin splittings have had only one test against measurement (Sakano et al., arXiv:1205.3005)."}, "notes": ["The bands, and so the gap, were made self-consistent with spin–orbit coupling, with no atom moved.", "The crystal has an inversion, which with time reversal keeps every level twofold, so no band's spins are split.", "The ground state's gap with the coupling is from another run, whose band edges were sought in another way.", "Coordinates of k are in the reciprocal axes of the conventional cell.", "The remaining notes are on the crystal's structure and ground state.", "Nearly all the compounds of Fr from which the hull is built are copies of like elements' compounds, so a missing competing phase is likelier than usual.", "The gap in r²SCAN+rVV10 is typically 20 to 30% too narrow, by our tests.", "With spin–orbit coupling a gap in r²SCAN+rVV10 is usually too narrow, so it needn't be nearer the real one than the gap without."], "structure": {"cell": {"a": 15.049, "b": 4.292, "c": 9.655, "beta": 91.63}, "sites": [["Fr", "4i", 0.1572, 0, 0.1754], ["Li", "4i", 0.1965, 0, 0.5622], ["Pb", "4i", 0.4418, 0, 0.2934], ["S", "4i", 0.1554, 0, 0.808], ["S", "4i", 0.3592, 0, 0.5274]], "relaxed_in": "r²SCAN+rVV10", "starting_structure": "a guess, made by putting other elements into another crystal's structure, with its cell estimated from like compounds, by learned potentials and a fit to DFT's volumes"}, "values": {"r²SCAN_gap_without_the_coupling_eV": 2.15, "r²SCAN_gap_with_the_coupling_eV": 1.96, "valence_top_at": "near k = (1.01, 0.14, −0.49)", "conduction_bottom_at": "zone-boundary point k = (1, 0, 0)", "valence_spin_splitting_meV": 0, "valence_spin_splitting_coefficient_α_eV_Å": 0, "conduction_spin_splitting_meV": 0, "conduction_spin_splitting_coefficient_α_eV_Å": 0}, "ground_state": {"method": "r²SCAN+rVV10", "program": "dft", "energy_above_hull_meV_per_atom": 7, "magnetic_order": "none"}, "notes_on_the_results": {"notes": ["Without the coupling, neither edge is a threefold level that lies clear of the other bands, so no split-off energy is given."]}, "run_times": {"this_property": ["r²SCAN single point, 2 runs (10 atoms): 19 s (36 k-points) and 23 s (120 k-points) on 4 vCPUs (Intel Xeon).", "r²SCAN single point with band energies (10 atoms, 36 k-points, bands at 86 k-points): 16 s on 16 vCPUs (Intel Xeon).", "r²SCAN single point with band energies, 3 runs (10 atoms, 36 k-points): from 17 s (bands at 15 k-points) to 30 s (bands at 42 k-points) on 4 vCPUs (Intel Xeon), summing to 69 s.", "r²SCAN+SOC single point with band energies (10 atoms, 36 k-points, with a search for the band edges over many further k-points): 7.4 min on 16 vCPUs (Intel Xeon).", "Together these used 2.2 vCPU-hours."]}}